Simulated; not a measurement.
{"material": "amorphous SiO₂/largely crystalline HfO₂ with an oxide layer of 50% Mg and 50% W", "family": "dipole layers between amorphous silica and largely crystalline hafnia", "design": {"dopant": "Mg", "codopant": "W", "share": 50}, "added_cations_1e14_per_cm2": {"Mg": 3.63, "W": 3.63}, "method": "Learned potentials made this structure. NEP89 quenched the two films, and PET-MAD relaxed them, and then, with every mass set to 25 u, melted the middle of the stack at 5000 K, held it at 3200 K for 4.5 ps, cooled it to 1400 K in 9 ps and then to 100 K, and relaxed it. r²SCAN at 500 eV (PAW, Γ point, dipole correction) then relaxed it for up to 12 steps, towards 0.12 eV/Å. Atoms tagged 0 stayed where the potentials put them, and those tagged 2 moved as one body. The undoped stacks' and crystalline oxides' values were calculated beforehand in the DFT code, with the same PAW files. A threshold shift is the vacuum step of a blank, which is the same stack with a layer of HfO₂, less this stack's.", "check_against_measurements": "This method missed its check: for six elements, differences between mean shifts were 0.32 V off, where 0.25 was allowed and predicting no change gives 0.44. That supports a large change's direction, and not its size. The other quantities are unchecked. No measured shift was compared for W.", "limits": "There is no silicon channel, gate metal or fixed charge, and the layer was put at the interface by hand. The potentials have no explicit long-range electrostatics. PET-MAD's energies favour large dipoles more than r²SCAN's do, so it probably exaggerates differences between layers. The slab's free faces can set its gap. The melt's height is fixed by an assumed volume for each oxide, which the added thickness mostly repeats.", "note": "This is one small glass. Its step scatters from glass to glass by 0.6 to 1.2 V, depending on the layer, so only the mean of many is a prediction. A state's shares are as the DFT code divides it among the atoms, and another division would give other shares.", "zero_of_the_shifts": "The blank only adds HfO₂ to HfO₂, which should shift nothing, yet its vacuum step lies 0.26 ± 0.05 V from that of the stack with no layer, for an unknown cause. So the zero of these shifts is unsure by about that much, and those from the blank were mostly more negative than the measured ones. This layer's mean shift is negative from the blank and positive from the stack with no layer, so the calculation doesn't show which way it moves a threshold.", "threshold_shift_of_all_cells_V": {"mean": -0.218, "standard_error": 0.084, "cells": 128, "mean_from_the_stack_with_no_layer": 0.047}, "r2SCAN": {"vacuum_step_hafnia_less_silica_eV": -0.968, "slab_gap_eV": 3.008, "highest_filled_state_shares": {"O": 0.94, "Si": 0.01, "Hf": 0.05, "Mg": 0.0, "W": 0.0}, "lowest_empty_state_shares": {"O": 0.4, "Si": 0.03, "Hf": 0.02, "Mg": 0.0, "W": 0.55}, "threshold_shift_V": -0.65, "largest_force_left_eV_per_angstrom": 0.104, "dopants": {"Mg": {"effective_coordination_number": 4.55, "oxygen_bond_angstrom": 2.05, "share_of_its_oxygens_on_Si": 0.29, "share_of_its_oxygens_on_Hf": 0.43}, "W": {"effective_coordination_number": 4.49, "oxygen_bond_angstrom": 1.842, "share_of_its_oxygens_on_Si": 0.2, "share_of_its_oxygens_on_Hf": 0.55}}, "Si_O_Si_bridges": 41, "oxygens_on_one_Si": 14, "O_O_bonds": 0}, "structure_from_the_learned_potentials": {"cell_angstrom": [10.5, 10.5, 29.0], "elements": "O O O O Si O Si O O O O O Si O O Si Si Si O Si Si O O O Si O Si O O Si O O O Si O O O O O Si Si O O Si O O O O O Si Si O O O O O O Si Si O Si O O O Si Si O O Si O O Si O O Hf Hf O O O O O O O O O Hf Hf O Hf O Hf Hf Hf Hf O O Hf O Hf O O O O O O O O Hf Hf O Hf Hf Hf O O O Hf O O O O O O Hf O Hf O O O O O O Hf Hf O O O Hf O O O O Hf Hf O Mg Mg O O Mg O O O O W O W O W O Mg O O O O O O W", "tags": "101100001101111010111001000011101101111100010001011101000000111001010010112112121122211212111222212212111212222211222221211211111212212111122212111111111111111111111111", "positions_angstrom": [[4.361, 8.117, 10.071], [8.443, 6.073, 7.733], [6.644, 4.138, 12.204], [5.205, 10.141, 11.692], [9.724, 2.888, 8.214], [2.887, 0.908, 7.918], [4.263, 3.494, 6.886], [10.034, 6.24, 5.723], [0.639, 9.199, 10.119], [0.961, 9.505, 12.696], [4.219, 4.968, 6.22], [10.37, 6.372, 10.121], [3.504, 1.817, 9.159], [4.887, 5.597, 10.601], [6.412, 7.835, 11.566], [7.697, 0.242, 5.744], [8.527, 6.542, 17.515], [8.454, 5.959, 6.1], [7.112, 1.466, 11.063], [2.382, 3.092, 11.727], [5.086, 4.797, 12.077], [3.634, 6.554, 8.081], [2.22, 6.694, 5.917], [7.635, 6.929, 16.226], [1.938, 1.7, 6.832], [7.77, 4.581, 5.509], [6.352, 8.117, 6.003], [4.83, 7.526, 5.859], [7.9, 6.156, 10.16], [5.97, 0.462, 10.534], [1.319, 4.234, 11.222], [3.028, 2.708, 6.13], [8.908, 8.772, 8.884], [9.172, 5.744, 9.174], [8.655, 2.882, 7.027], [9.18, 1.931, 9.414], [5.011, 5.732, 13.38], [3.884, 3.684, 12.02], [2.548, 2.043, 10.454], [8.71, 1.641, 10.92], [7.491, 9.409, 8.387], [9.236, 10.458, 5.3], [0.541, 7.594, 7.818], [10.38, 9.508, 11.533], [6.641, 9.567, 5.271], [3.904, 3.24, 8.479], [10.012, 4.357, 8.849], [6.756, 9.837, 9.712], [6.643, 8.289, 7.586], [3.899, 6.592, 9.704], [8.192, 4.013, 12.751], [3.881, 8.177, 12.682], [7.672, 0.173, 7.378], [1.105, 6.542, 12.477], [0.144, 10.117, 7.585], [0.609, 8.67, 5.416], [5.844, 3.1, 6.715], [0.024, 8.908, 8.666], [0.727, 7.261, 6.217], [7.322, 1.73, 5.192], [1.133, 5.832, 11.021], [1.739, 2.401, 13.054], [2.426, 6.388, 10.27], [1.306, 0.767, 5.66], [0.179, 10.134, 5.955], [4.922, 8.547, 11.535], [0.671, 2.4, 7.633], [8.94, 5.398, 12.28], [3.73, 6.478, 6.484], [7.495, 7.1, 5.457], [4.906, 1.179, 9.605], [7.357, 3.101, 6.098], [5.778, 2.794, 17.506], [4.993, 8.071, 15.5], [7.164, 7.175, 23.38], [1.071, 10.35, 19.792], [4.603, 2.801, 14.698], [8.312, 1.925, 23.808], [9.941, 5.353, 20.138], [8.638, 3.676, 21.995], [7.019, 1.471, 19.529], [9.775, 9.292, 20.161], [3.061, 5.422, 23.806], [0.664, 3.672, 21.802], [0.625, 8.924, 23.761], [3.57, 5.958, 18.335], [9.417, 3.64, 18.927], [8.313, 8.923, 23.808], [5.798, 3.493, 19.545], [5.912, 3.677, 21.796], [5.478, 0.176, 19.615], [2.294, 3.433, 19.897], [0.948, 8.466, 16.925], [7.164, 3.675, 23.382], [3.067, 8.929, 23.805], [5.871, 8.926, 23.75], [4.503, 8.927, 22.275], [0.303, 0.018, 17.898], [9.755, 8.926, 22.286], [3.066, 1.926, 23.804], [0.944, 3.637, 18.512], [3.383, 3.675, 21.987], [8.717, 3.699, 14.231], [9.904, 7.436, 17.846], [4.831, 7.452, 18.098], [3.388, 7.176, 21.995], [4.555, 1.95, 20.23], [4.503, 1.927, 22.275], [7.167, 0.174, 23.382], [0.622, 1.927, 23.763], [9.755, 1.926, 22.287], [1.917, 3.674, 23.385], [8.544, 0.185, 19.203], [4.08, 5.293, 16.393], [8.636, 7.178, 21.99], [5.866, 5.426, 23.752], [1.917, 7.175, 23.386], [5.914, 7.174, 21.794], [0.666, 7.178, 21.801], [5.075, 5.538, 20.017], [3.386, 0.178, 21.988], [1.766, 8.574, 19.617], [2.134, 1.489, 19.378], [1.921, 0.175, 23.387], [0.679, 1.562, 15.556], [6.062, 7.462, 19.677], [9.234, 2.315, 17.219], [9.744, 1.764, 20.051], [8.234, 10.426, 17.218], [0.619, 5.43, 23.754], [10.185, 9.428, 15.625], [8.309, 5.428, 23.805], [4.5, 5.425, 22.277], [2.055, 7.993, 13.363], [5.871, 1.928, 23.749], [4.62, 8.961, 20.237], [3.798, 3.906, 18.644], [0.76, 6.805, 19.612], [7.637, 6.732, 18.838], [8.639, 0.175, 21.996], [0.665, 0.174, 21.806], [5.914, 0.174, 21.795], [6.054, 6.327, 15.09], [9.751, 5.428, 22.281], [2.736, 9.405, 17.317], [10.28, 2.328, 13.818], [8.126, 3.715, 16.1], [9.034, 4.99, 17.329], [7.448, 6.869, 13.605], [1.326, 1.965, 17.458], [9.071, 2.838, 11.953], [3.005, 2.531, 16.562], [7.585, 4.08, 19.404], [5.284, 10.384, 17.53], [4.582, 3.484, 16.322], [9.231, 8.329, 11.851], [9.534, 0.572, 16.089], [2.292, 5.556, 20.01], [8.015, 6.994, 11.911], [8.779, 1.04, 14.577], [2.744, 1.768, 14.709], [6.362, 4.488, 15.706], [7.059, 9.35, 19.586], [1.859, 7.871, 15.256], [3.764, 0.039, 15.089], [1.812, 6.731, 17.784], [9.541, 0.373, 11.474], [4.26, 9.46, 16.395]]}, "structure_after_r2SCAN": {"cell_angstrom": [10.5, 10.5, 29.0], "elements": "O O O O Si O Si O O O O O Si O O Si Si Si O Si Si O O O Si O Si O O Si O O O Si O O O O O Si Si O O Si O O O O O Si Si O O O O O O Si Si O Si O O O Si Si O O Si O O Si O O Hf Hf O O O O O O O O O Hf Hf O Hf O Hf Hf Hf Hf O O Hf O Hf O O O O O O O O Hf Hf O Hf Hf Hf O O O Hf O O O O O O Hf O Hf O O O O O O Hf Hf O O O Hf O O O O Hf Hf O Mg Mg O O Mg O O O O W O W O W O Mg O O O O O O W", "tags": "101100001101111010111001000011101101111100010001011101000000111001010010112112121122211212111222212212111212222211222221211211111212212111122212111111111111111111111111", "positions_angstrom": [[4.399, 8.15, 9.984], [8.443, 6.073, 7.733], [6.589, 4.139, 12.058], [5.2, 10.14, 11.686], [9.724, 2.888, 8.214], [2.887, 0.908, 7.918], [4.263, 3.494, 6.886], [10.034, 6.24, 5.723], [0.604, 9.186, 10.135], [0.946, 9.559, 12.692], [4.219, 4.968, 6.22], [10.338, 6.4, 10.126], [3.471, 1.826, 9.153], [4.829, 5.574, 10.496], [6.422, 7.854, 11.485], [7.697, 0.242, 5.744], [8.222, 6.385, 17.338], [8.454, 5.959, 6.1], [7.092, 1.483, 11.033], [2.297, 3.101, 11.626], [5.011, 4.734, 11.928], [3.634, 6.554, 8.081], [2.22, 6.694, 5.917], [7.333, 6.8, 16.064], [1.938, 1.7, 6.832], [7.77, 4.581, 5.509], [6.352, 8.117, 6.003], [4.83, 7.526, 5.859], [7.871, 6.103, 10.154], [5.946, 0.476, 10.534], [1.326, 4.333, 11.178], [3.028, 2.708, 6.13], [8.903, 8.769, 8.876], [9.158, 5.735, 9.184], [8.655, 2.882, 7.027], [9.17, 1.884, 9.357], [4.843, 5.641, 13.228], [3.844, 3.59, 11.86], [2.415, 2.052, 10.355], [8.686, 1.62, 10.858], [7.491, 9.409, 8.387], [9.236, 10.458, 5.3], [0.541, 7.594, 7.818], [10.336, 9.494, 11.55], [6.641, 9.567, 5.271], [3.904, 3.24, 8.479], [10.012, 4.357, 8.849], [6.736, 9.873, 9.686], [6.643, 8.289, 7.586], [3.871, 6.638, 9.681], [8.122, 3.988, 12.635], [3.846, 8.131, 12.538], [7.672, 0.173, 7.378], [1.109, 6.648, 12.487], [0.144, 10.117, 7.585], [0.609, 8.67, 5.416], [5.844, 3.1, 6.715], [0.024, 8.908, 8.666], [0.727, 7.261, 6.217], [7.322, 1.73, 5.192], [1.129, 5.929, 11.03], [1.584, 2.389, 12.896], [2.39, 6.534, 10.261], [1.306, 0.767, 5.66], [0.179, 10.134, 5.955], [4.936, 8.553, 11.461], [0.671, 2.4, 7.633], [8.919, 5.374, 12.276], [3.73, 6.478, 6.484], [7.495, 7.1, 5.457], [4.854, 1.199, 9.646], [7.357, 3.101, 6.098], [5.389, 2.466, 17.222], [4.714, 7.927, 15.252], [6.69, 7.038, 23.057], [0.573, 10.268, 19.481], [4.412, 2.511, 14.454], [7.838, 1.789, 23.485], [9.517, 5.2, 19.84], [8.164, 3.54, 21.672], [6.519, 1.328, 19.308], [9.251, 9.247, 19.843], [2.587, 5.285, 23.482], [0.19, 3.536, 21.479], [0.151, 8.788, 23.438], [3.254, 5.785, 17.97], [9.131, 3.478, 18.664], [7.839, 8.787, 23.485], [5.459, 3.307, 19.236], [5.438, 3.541, 21.472], [4.958, 0.028, 19.232], [2.083, 3.24, 19.547], [0.688, 8.381, 16.865], [6.69, 3.539, 23.058], [2.593, 8.792, 23.481], [5.397, 8.79, 23.426], [4.029, 8.791, 21.952], [-0.146, -0.125, 17.6], [9.281, 8.789, 21.963], [2.592, 1.789, 23.481], [0.645, 3.539, 18.235], [2.909, 3.539, 21.664], [8.554, 3.556, 14.105], [9.586, 7.272, 17.66], [4.438, 7.34, 17.772], [2.914, 7.039, 21.672], [4.024, 1.844, 19.894], [4.029, 1.791, 21.951], [6.693, 0.037, 23.058], [0.148, 1.79, 23.44], [9.281, 1.79, 21.964], [1.443, 3.537, 23.062], [8.055, 0.071, 18.857], [3.872, 5.165, 16.067], [8.162, 7.042, 21.667], [5.393, 5.29, 23.429], [1.443, 7.039, 23.062], [5.44, 7.037, 21.47], [0.192, 7.042, 21.478], [4.707, 5.402, 19.657], [2.913, 0.042, 21.665], [1.137, 8.428, 19.153], [1.681, 1.339, 19.012], [1.447, 0.038, 23.063], [0.408, 1.316, 15.269], [5.661, 7.331, 19.363], [8.992, 2.143, 16.938], [9.32, 1.602, 19.732], [7.842, 10.306, 16.845], [0.145, 5.293, 23.43], [9.944, 9.172, 15.398], [7.835, 5.292, 23.481], [4.026, 5.288, 21.954], [2.092, 8.096, 13.362], [5.397, 1.792, 23.425], [4.142, 8.835, 19.909], [3.522, 3.745, 18.243], [0.421, 6.533, 19.314], [7.282, 6.578, 18.638], [8.166, 0.039, 21.672], [0.191, 0.038, 21.482], [5.44, 0.038, 21.472], [5.76, 6.173, 14.983], [9.277, 5.292, 21.957], [2.359, 9.515, 17.235], [10.102, 2.202, 13.626], [7.872, 3.545, 15.914], [8.777, 4.859, 17.095], [7.288, 6.756, 13.52], [0.932, 1.903, 17.104], [9.053, 2.871, 11.811], [2.635, 2.504, 16.207], [7.216, 3.861, 18.901], [4.855, 10.183, 17.153], [4.319, 3.287, 16.026], [9.198, 8.332, 11.919], [9.244, 0.324, 15.785], [1.997, 5.351, 19.707], [7.981, 6.963, 11.904], [8.561, 0.823, 14.248], [2.474, 1.566, 14.461], [6.101, 4.29, 15.539], [6.558, 9.239, 19.19], [2.015, 7.985, 15.302], [3.339, -0.22, 14.716], [1.482, 6.536, 17.482], [9.518, 0.376, 11.455], [3.764, 9.236, 16.092]]}, "run_times": ["melt and quench of 2 cells with the learned potential PET-MAD, 64 runs (168 atoms): 2,163 to 6,279 s each on 4 vCPUs (AMD EPYC, Intel Xeon).", "r²SCAN relaxation, 128 runs (168 atoms): 108 to 1,215 s each on 16 vCPUs (AMD EPYC, Intel Xeon).", "HSE06 single point, 4 runs (168 atoms): 489 to 774 s each on 16 vCPUs (AMD EPYC)."]}